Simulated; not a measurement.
{"series": "A molecule breaks one of a surface atom's bonds (the etchant: HF; the proton's relay: none; the surface: amorphous Si₂N₂O with 1.7 NH₂, 3.4 OH and 3.4 NH per nm²; the site: 2; the bond: to *N (a back bond); the atom's bonds to the solid: 3)", "what_changes": "the atom's end groups", "about": "These values are gathered from the members' own records, and the series may have further members that aren't given here. A pair of members is compared in the methods that have both. The methods disagree on it if two put it in opposite orders, each by more than any stated margin, and it's otherwise too close to tell if one is within that margin. Signs are counted likewise. A percentage is null where the mean size is within the margin. Agreement between methods doesn't show that they're right.", "quantities": [{"quantity": "the barrier from the lowest earlier minimum on the surface to the saddle, in eV", "methods_and_checks": ["Plane-wave PAW DFT on slabs in VASP 6.6.1, with no zero-point terms. A learned potential proposed the structures, r²SCAN+rVV10 converged them, and any other method is a single point on those. Where 17 saddles from the same search were set against experiments, mostly for small molecules on silicon and metals, r²SCAN+rVV10's energy from the gas was off by 0.38 eV on average (70% of their mean size), and too low in 16. Against seven measured activation energies of eliminations from silanes, halodisilanes and germanes in the gas, r²SCAN+rVV10 with zero-point terms was off by 0.18 eV on average (8%), and missed our mark on the changes between like reactions (0.28 eV off, or about 100% of their mean size). On those molecules ωB97M-V (7%) and CCSD(T) (5%) met our marks. The highest step of one atom's removal didn't predict the measured activation energies of eight whole etches of Si and SiO₂, and missed our mark. Three of those, all by halogens or their atoms, had a stage for which no path to a stable product was found, and the other five were off by 0.8 eV on average (about 80%). These checks, and any counts of repeated searches, are from calculations in our DFT code, another code. The quickest 26 of 28 steps that were searched afresh in both codes had the same sort of outcome, though in one a search found only a part of the path. Their r²SCAN+rVV10 barriers and other energies differed by a mean 0.018 eV (under 2%), and by at most 0.05 eV but for two reaction energies (0.13 and 0.28 eV), whose searches probably found different products. The other 2 weren't compared. RPBE has no dispersion term, so can put a state that dispersion binds, as it does a large adsorbed molecule, far too high. The methods' agreement is therefore also counted without it."]}, {"quantity": "the largest rise on the whole way from the reactants to the products, any desorption included, in eV", "methods_and_checks": ["Plane-wave PAW DFT on slabs in VASP 6.6.1, with no zero-point terms. A learned potential proposed the structures, r²SCAN+rVV10 converged them, and any other method is a single point on those. Where 17 saddles from the same search were set against experiments, mostly for small molecules on silicon and metals, r²SCAN+rVV10's energy from the gas was off by 0.38 eV on average (70% of their mean size), and too low in 16. Against seven measured activation energies of eliminations from silanes, halodisilanes and germanes in the gas, r²SCAN+rVV10 with zero-point terms was off by 0.18 eV on average (8%), and missed our mark on the changes between like reactions (0.28 eV off, or about 100% of their mean size). On those molecules ωB97M-V (7%) and CCSD(T) (5%) met our marks. The highest step of one atom's removal didn't predict the measured activation energies of eight whole etches of Si and SiO₂, and missed our mark. Three of those, all by halogens or their atoms, had a stage for which no path to a stable product was found, and the other five were off by 0.8 eV on average (about 80%). These checks, and any counts of repeated searches, are from calculations in our DFT code, another code. The quickest 26 of 28 steps that were searched afresh in both codes had the same sort of outcome, though in one a search found only a part of the path. Their r²SCAN+rVV10 barriers and other energies differed by a mean 0.018 eV (under 2%), and by at most 0.05 eV but for two reaction energies (0.13 and 0.28 eV), whose searches probably found different products. The other 2 weren't compared. RPBE has no dispersion term, so can put a state that dispersion binds, as it does a large adsorbed molecule, far too high. The methods' agreement is therefore also counted without it."]}, {"quantity": "the saddle's energy from the gas, in eV", "methods_and_checks": ["Plane-wave PAW DFT on slabs in VASP 6.6.1, with no zero-point terms. A learned potential proposed the structures, r²SCAN+rVV10 converged them, and any other method is a single point on those. Where 17 saddles from the same search were set against experiments, mostly for small molecules on silicon and metals, r²SCAN+rVV10's energy from the gas was off by 0.38 eV on average (70% of their mean size), and too low in 16. Against seven measured activation energies of eliminations from silanes, halodisilanes and germanes in the gas, r²SCAN+rVV10 with zero-point terms was off by 0.18 eV on average (8%), and missed our mark on the changes between like reactions (0.28 eV off, or about 100% of their mean size). On those molecules ωB97M-V (7%) and CCSD(T) (5%) met our marks. The highest step of one atom's removal didn't predict the measured activation energies of eight whole etches of Si and SiO₂, and missed our mark. Three of those, all by halogens or their atoms, had a stage for which no path to a stable product was found, and the other five were off by 0.8 eV on average (about 80%). These checks, and any counts of repeated searches, are from calculations in our DFT code, another code. The quickest 26 of 28 steps that were searched afresh in both codes had the same sort of outcome, though in one a search found only a part of the path. Their r²SCAN+rVV10 barriers and other energies differed by a mean 0.018 eV (under 2%), and by at most 0.05 eV but for two reaction energies (0.13 and 0.28 eV), whose searches probably found different products. The other 2 weren't compared. RPBE has no dispersion term, so can put a state that dispersion binds, as it does a large adsorbed molecule, far too high. The methods' agreement is therefore also counted without it."]}, {"quantity": "the adsorption energy, in eV", "methods_and_checks": ["Plane-wave PAW DFT on slabs in VASP 6.6.1, with no zero-point terms. A learned potential proposed the structures, r²SCAN+rVV10 converged them, and any other method is a single point on those. Where 17 saddles from the same search were set against experiments, mostly for small molecules on silicon and metals, r²SCAN+rVV10's energy from the gas was off by 0.38 eV on average (70% of their mean size), and too low in 16. Against seven measured activation energies of eliminations from silanes, halodisilanes and germanes in the gas, r²SCAN+rVV10 with zero-point terms was off by 0.18 eV on average (8%), and missed our mark on the changes between like reactions (0.28 eV off, or about 100% of their mean size). On those molecules ωB97M-V (7%) and CCSD(T) (5%) met our marks. The highest step of one atom's removal didn't predict the measured activation energies of eight whole etches of Si and SiO₂, and missed our mark. Three of those, all by halogens or their atoms, had a stage for which no path to a stable product was found, and the other five were off by 0.8 eV on average (about 80%). These checks, and any counts of repeated searches, are from calculations in our DFT code, another code. The quickest 26 of 28 steps that were searched afresh in both codes had the same sort of outcome, though in one a search found only a part of the path. Their r²SCAN+rVV10 barriers and other energies differed by a mean 0.018 eV (under 2%), and by at most 0.05 eV but for two reaction energies (0.13 and 0.28 eV), whose searches probably found different products. The other 2 weren't compared. RPBE has no dispersion term, so can put a state that dispersion binds, as it does a large adsorbed molecule, far too high. The methods' agreement is therefore also counted without it."], "members": [{"note": "Its own record lists a doubt.", "r²SCAN+rVV10": -0.99, "HSE06-D3(BJ)": -0.92, "rev-vdW-DF2": -0.94, "RPBE": -0.61}, {"note": "Its own record lists a doubt.", "r²SCAN+rVV10": -0.83, "HSE06-D3(BJ)": -0.76, "rev-vdW-DF2": -0.79, "RPBE": -0.48}]}, {"quantity": "the reaction energy, in eV", "methods_and_checks": ["Plane-wave PAW DFT on slabs in VASP 6.6.1, with no zero-point terms. A learned potential proposed the structures, r²SCAN+rVV10 converged them, and any other method is a single point on those. Where 17 saddles from the same search were set against experiments, mostly for small molecules on silicon and metals, r²SCAN+rVV10's energy from the gas was off by 0.38 eV on average (70% of their mean size), and too low in 16. Against seven measured activation energies of eliminations from silanes, halodisilanes and germanes in the gas, r²SCAN+rVV10 with zero-point terms was off by 0.18 eV on average (8%), and missed our mark on the changes between like reactions (0.28 eV off, or about 100% of their mean size). On those molecules ωB97M-V (7%) and CCSD(T) (5%) met our marks. The highest step of one atom's removal didn't predict the measured activation energies of eight whole etches of Si and SiO₂, and missed our mark. Three of those, all by halogens or their atoms, had a stage for which no path to a stable product was found, and the other five were off by 0.8 eV on average (about 80%). These checks, and any counts of repeated searches, are from calculations in our DFT code, another code. The quickest 26 of 28 steps that were searched afresh in both codes had the same sort of outcome, though in one a search found only a part of the path. Their r²SCAN+rVV10 barriers and other energies differed by a mean 0.018 eV (under 2%), and by at most 0.05 eV but for two reaction energies (0.13 and 0.28 eV), whose searches probably found different products. The other 2 weren't compared. RPBE has no dispersion term, so can put a state that dispersion binds, as it does a large adsorbed molecule, far too high. The methods' agreement is therefore also counted without it."], "members": [{"note": "Its own record lists a doubt. It's to the lowest product found. The path's own is -0.63 eV in r²SCAN+rVV10. ", "r²SCAN+rVV10": -0.81, "HSE06-D3(BJ)": -0.68, "rev-vdW-DF2": -0.6, "RPBE": -0.12}, {"note": "Its own record lists a doubt.", "r²SCAN+rVV10": -0.77, "HSE06-D3(BJ)": -0.59, "rev-vdW-DF2": -0.51, "RPBE": 0.32}]}]}